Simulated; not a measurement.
{"material": "amorphous Al₀.₇Hf₀.₃O₁.₂N₀.₃ on monolayer MoS₂", "family": "amorphous insulators on monolayer channels", "design": {"channel": "MoS2", "host": "Al", "guest": "Hf", "share": 0.3, "nitrogen": 0.2}, "what": "one periodic stack of amorphous Al₀.₇Hf₀.₃O₁.₂N₀.₃ and monolayer MoS₂, with two interfaces", "formula": "Al37Hf16Mo12H8N17O66S24", "method": "A stack is periodic, with one perfect trigonal prismatic sheet of 12 formula units between the two faces of a film of the insulator. The film was melted and quenched alone by the learned potential PET-MAD, with every mass set to 25 u, and four hydrogens on each face, which extra anions balance (two H₂O in an oxide). Restraints kept it within 21 Å, the anions apart, and each hydrogen on an anion near its face. That potential, with D3's dispersion, laid the sheet on the film and set the stack's height. Then r²SCAN+rVV10 relaxed its atoms for up to about eight steps at Γ, and r²SCAN at one other k-point lined up the sheet and the film's middle by the potentials at their atoms. The insulator's edges are medians over 6 cells of the glass alone, which PET-MAD quenched and r²SCAN relaxed. They are from PBE0 with 1/ε∞ of exact exchange, in one snapshot of PET-MAD's zero-point and 300 K vibrations. The sheet is cut from the 2H crystal, as r²SCAN+rVV10 relaxes that. Its edges are the free sheet's in HSE06, each moved as spin–orbit coupling moves r²SCAN's. The code is our DFT code, but for the crystal, the spin–orbit shifts and the glass's ε∞, which are VASP's.", "check_against_measurements": {"summary": "This method failed its check, against 20 barriers for holes by photoemission on MoS₂ and WS₂ of one or more layers. A change of insulator was 1.31 eV off (root mean square), where 0.5 was allowed and predicting no change gives 1.28. The values were 1.0 eV off, and the worst, one each of TiO₂ and ZnO, 2.5 eV. Three changes of channel on silica were 0.95 eV off, against 0.57. Six conduction edges by internal photoemission were from 0.4 eV too low to 1.4 eV too high. These figures are from before hydrogen was tethered to the anions in the melt. The channel's gap, which the barrier for electrons subtracts, is unchecked, as are the density, the permittivity and the bonds.", "properties": {}}, "caveats": ["The barriers rest on the dipoles of the film's faces, which the potential and the assumed amount of hydrogen set, and the standard errors leave that out. The potential feels no long-range field, and nothing keeps a film unpolarised. So a stack's barriers are for the film's middle, between faces whose own can differ by 2 eV. An insulator that is grown on a sheet may meet it quite differently, and its screening of the sheet's gap isn't included.", "A stack has a gap if r²SCAN gives it over 0.3 eV at its one k-point. The others are averaged in, and the mean is unsound if they are the majority.", "By our own rule, a cell is partly crystallised if its cations' strongest Bragg peak is over half a perfect crystal's. Glassy ones have 0.15 to 0.4 of it, and some lie between.", "The hybrid's gaps of these glasses can miss those of real films by about 2 eV either way. Silica's is 9.9 eV against a measured 8.9 (Afanas'ev and Stesmans, 2000).", "The quick quench leaves defects in some films, such as molecules of water, or silicon with under four anions."], "against_photoemission": "This very pair wasn't compared. In the check's Al₀.₇₁Hf₀.₂₉O₁.₆₅ on multilayer MoS₂, the barrier for holes is 0.25 eV below one group's measured value. Nitrogen moves the valence edge, and this design may miss by another amount.", "this_stack": {"electron_barrier_ev": 1.627, "hole_barrier_ev": 1.654, "r2scan_gap_at_one_k_point_ev": 1.851}, "mean_of_all_stacks": {"electron_barrier_ev": 2.07, "hole_barrier_ev": 1.207, "percent_with_a_gap": 100.0}, "partly_crystallised": false, "strongest_bragg_peak_of_the_cations": 0.337, "closest_pair_across_without_hydrogen": {"atoms": "S–O", "angstrom": 2.73}, "hydrogens_on_no_anion": 0, "oxygens_with_two_or_more_hydrogens": 0, "quench_ps": 14.1, "structure_from_learned_potential": {"lattice_angstrom": [[11.0, 0.0, 0.0], [-5.5, 9.526, 0.0], [0.0, 0.0, 25.274]], "sites_fractional": [["Mo", 0.1644, 0.6935, 0.0645], ["S", 0.8306, 0.3577, 0.0029], ["S", 0.83, 0.3584, 0.125], ["Mo", 0.3303, 0.0258, 0.0651], ["S", 0.9981, 0.6936, 0.0022], ["S", 0.9972, 0.6961, 0.1239], ["Mo", 0.1643, 0.1918, 0.0648], ["S", 0.828, 0.8596, 0.0043], ["S", 0.8313, 0.8586, 0.1268], ["Mo", 0.3304, 0.5255, 0.0653], ["S", 0.9965, 0.1904, 0.0037], ["S", 0.9988, 0.1932, 0.1267], ["Mo", 0.4967, 0.8591, 0.0663], ["S", 0.165, 0.5259, 0.0033], ["S", 0.1633, 0.5263, 0.1263], ["Mo", 0.4977, 0.3591, 0.0649], ["S", 0.1653, 0.027, 0.0029], ["S", 0.1634, 0.0255, 0.1263], ["Mo", 0.6635, 0.6926, 0.0656], ["S", 0.3308, 0.3593, 0.0037], ["S", 0.3304, 0.3585, 0.1264], ["Mo", 0.8302, 0.025, 0.066], ["S", 0.497, 0.6929, 0.0045], ["S", 0.4962, 0.6911, 0.1274], ["Mo", 0.6642, 0.1907, 0.0647], ["S", 0.3319, 0.861, 0.0042], ["S", 0.3281, 0.8592, 0.127], ["Mo", 0.8306, 0.5262, 0.0639], ["S", 0.4979, 0.1921, 0.0034], ["S", 0.4991, 0.192, 0.1259], ["Mo", 0.9974, 0.8612, 0.0638], ["S", 0.6633, 0.527, 0.0032], ["S", 0.6655, 0.5261, 0.1265], ["Mo", 0.9978, 0.3584, 0.0646], ["S", 0.6637, 0.0239, 0.0043], ["S", 0.6643, 0.0263, 0.1281], ["O", 0.2153, 0.3622, 0.8152], ["Al", 0.8626, 0.02, 0.3577], ["Hf", 0.0672, 0.2274, 0.7688], ["Al", 0.5142, 0.1742, 0.2678], ["Al", 0.8903, 0.9948, 0.6489], ["O", 0.7523, 0.7572, 0.2817], ["Al", 0.9948, 0.1293, 0.5404], ["O", 0.4956, 0.7244, 0.3269], ["O", 0.7991, 0.8849, 0.7742], ["O", 0.0175, 0.7368, 0.3782], ["N", 0.1862, 0.2031, 0.5252], ["Hf", 0.1737, 0.8084, 0.7524], ["O", 0.302, 0.8341, 0.6623], ["O", 0.4526, 0.659, 0.437], ["N", 0.0063, 0.3023, 0.5378], ["O", 0.8802, 0.1711, 0.8028], ["O", 0.9573, 0.4582, 0.3459], ["O", 0.3333, 0.7676, 0.8962], ["O", 0.7592, 0.5811, 0.5945], ["N", 0.1567, 0.5399, 0.6332], ["Hf", 0.6911, 0.9969, 0.7725], ["Al", 0.6034, 0.1691, 0.4254], ["Al", 0.1516, 0.4307, 0.5773], ["Al", 0.6819, 0.7402, 0.7296], ["O", 0.8344, 0.372, 0.654], ["Al", 0.1209, 0.9563, 0.5783], ["Al", 0.1438, 0.3202, 0.3652], ["O", 0.2135, 0.5042, 0.3577], ["O", 0.8137, 0.441, 0.5218], ["O", 0.5673, 0.9067, 0.4753], ["Al", 0.1692, 0.0629, 0.3415], ["O", 0.5334, 0.6298, 0.7778], ["Hf", 0.5633, 0.5477, 0.5923], ["Al", 0.2676, 0.8463, 0.2752], ["O", 0.2089, 0.9783, 0.5165], ["N", 0.7049, 0.2284, 0.2606], ["O", 0.2633, 0.5218, 0.5227], ["N", 0.0077, 0.6356, 0.7083], ["O", 0.2208, 0.042, 0.4078], ["N", 0.824, 0.4355, 0.7984], ["O", 0.4946, 0.2593, 0.3227], ["Al", 0.9412, 0.8956, 0.8144], ["N", 0.5291, 0.8454, 0.5884], ["O", 0.4097, 0.2407, 0.2365], ["Hf", 0.302, 0.1947, 0.4657], ["O", 0.2867, 0.776, 0.3403], ["O", 0.7222, 0.1654, 0.7289], ["N", 0.8766, 0.8424, 0.8794], ["N", 0.7339, 0.6856, 0.3897], ["N", 0.2782, 0.7952, 0.4371], ["Al", 0.7182, 0.189, 0.656], ["Al", 0.1973, 0.8193, 0.4961], ["O", 0.0146, 0.7149, 0.4843], ["O", 0.9539, 0.211, 0.3627], ["O", 0.986, 0.0054, 0.5903], ["Al", 0.2959, 0.2473, 0.5849], ["O", 0.0967, 0.0661, 0.8016], ["Al", 0.4216, 0.6977, 0.7538], ["Hf", 0.8871, 0.4139, 0.2707], ["Al", 0.3521, 0.021, 0.6653], ["O", 0.1965, 0.299, 0.4292], ["Al", 0.2971, 0.9332, 0.3824], ["O", 0.466, 0.9905, 0.2623], ["O", 0.0766, 0.7786, 0.2642], ["O", 0.5272, 0.0627, 0.6611], ["O", 0.5275, 0.486, 0.3376], ["O", 0.6921, 0.9553, 0.3863], ["Al", 0.8729, 0.596, 0.765], ["N", 0.0314, 0.4427, 0.4443], ["O", 0.0821, 0.4152, 0.2624], ["O", 0.0162, 0.0905, 0.6977], ["O", 0.8103, 0.021, 0.5258], ["O", 0.7485, 0.6166, 0.7269], ["Hf", 0.6126, 0.2859, 0.5387], ["O", 0.2605, 0.7605, 0.5492], ["O", 0.2722, 0.9428, 0.8257], ["O", 0.9382, 0.5404, 0.2112], ["O", 0.5584, 0.9639, 0.8266], ["N", 0.0356, 0.7617, 0.5971], ["O", 0.8058, 0.8157, 0.6671], ["O", 0.2257, 0.2407, 0.3268], ["N", 0.2545, 0.0886, 0.6256], ["O", 0.2365, 0.3551, 0.6158], ["O", 0.4764, 0.3865, 0.454], ["Al", 0.6436, 0.4141, 0.3467], ["N", 0.2524, 0.0134, 0.7267], ["Hf", 0.9151, 0.737, 0.3077], ["Hf", 0.428, 0.7402, 0.5196], ["O", 0.6683, 0.167, 0.5773], ["O", 0.3671, 0.4682, 0.2573], ["O", 0.7068, 0.3323, 0.3908], ["N", 0.7722, 0.1931, 0.4524], ["Hf", 0.3859, 0.4173, 0.7768], ["Hf", 0.9097, 0.7971, 0.4324], ["O", 0.9833, 0.9579, 0.3369], ["N", 0.4861, 0.3437, 0.5746], ["Al", 0.6505, 0.0463, 0.264], ["O", 0.4774, 0.562, 0.6572], ["Hf", 0.5838, 0.5887, 0.4523], ["Al", 0.1883, 0.118, 0.6893], ["Al", 0.2744, 0.089, 0.7969], ["Al", 0.6845, 0.0109, 0.5716], ["O", 0.4085, 0.2618, 0.8027], ["O", 0.4854, 0.0248, 0.3868], ["Al", 0.7533, 0.0122, 0.4572], ["Al", 0.896, 0.3439, 0.4964], ["O", 0.5381, 0.6319, 0.5288], ["Al", 0.3799, 0.8711, 0.8414], ["O", 0.7669, 0.9921, 0.2857], ["O", 0.2956, 0.5356, 0.7309], ["Al", 0.8811, 0.3196, 0.395], ["O", 0.0077, 0.3631, 0.7315], ["Al", 0.8502, 0.3029, 0.7694], ["O", 0.263, 0.9863, 0.3165], ["Al", 0.1495, 0.3838, 0.4789], ["O", 0.7856, 0.5213, 0.3029], ["O", 0.7782, 0.6786, 0.4935], ["N", 0.5667, 0.8378, 0.7154], ["Hf", 0.118, 0.6146, 0.3931], ["Hf", 0.4774, 0.8265, 0.3942], ["Al", 0.1805, 0.7159, 0.6125], ["Al", 0.8848, 0.6326, 0.5354], ["O", 0.7829, 0.0673, 0.6352], ["Al", 0.4963, 0.8809, 0.6553], ["Al", 0.0043, 0.473, 0.6801], ["Al", 0.2926, 0.4858, 0.6664], ["Al", 0.6222, 0.6701, 0.3298], ["O", 0.3148, 0.7591, 0.782], ["Al", 0.3974, 0.348, 0.2932], ["O", 0.2854, 0.7184, 0.2385], ["O", 0.8964, 0.9771, 0.4338], ["Hf", 0.3036, 0.5901, 0.2853], ["Hf", 0.8805, 0.6799, 0.6567], ["O", 0.9915, 0.7721, 0.7898], ["O", 0.2614, 0.29, 0.7172], ["O", 0.4954, 0.1719, 0.4784], ["H", 0.0958, 0.3896, 0.2272], ["H", 0.0087, 0.6374, 0.2202], ["H", 0.7575, 0.8954, 0.2767], ["H", 0.3899, 0.2517, 0.2003], ["H", 0.8112, 0.8677, 0.898], ["H", 0.9279, 0.8187, 0.9069], ["H", 0.3987, 0.7492, 0.9144], ["H", 0.7495, 0.4039, 0.827]]}, "structure_after_r2scan": {"lattice_angstrom": [[11.0, 0.0, 0.0], [-5.5, 9.526, 0.0], [0.0, 0.0, 25.274]], "sites_fractional": [["Mo", 0.1161, 0.6932, 0.0612], ["S", 0.7828, 0.3591, 0.9984], ["S", 0.7812, 0.3582, 0.1215], ["Mo", 0.2814, 0.0253, 0.0607], ["S", 0.9501, 0.6926, 0.9988], ["S", 0.9481, 0.6954, 0.1211], ["Mo", 0.1159, 0.1927, 0.0607], ["S", 0.78, 0.8591, 0.9998], ["S", 0.7837, 0.8597, 0.1231], ["Mo", 0.2822, 0.5255, 0.0616], ["S", 0.9482, 0.1919, 0.9992], ["S", 0.9499, 0.1936, 0.1229], ["Mo", 0.4483, 0.8591, 0.0621], ["S", 0.1169, 0.5268, 0.9992], ["S", 0.1154, 0.5257, 0.1228], ["Mo", 0.4495, 0.3597, 0.0607], ["S", 0.1163, 0.027, 0.9983], ["S", 0.1152, 0.0258, 0.1225], ["Mo", 0.6159, 0.692, 0.062], ["S", 0.2827, 0.36, 0.9992], ["S", 0.2822, 0.358, 0.1229], ["Mo", 0.782, 0.0259, 0.0615], ["S", 0.4497, 0.6924, 0.0009], ["S", 0.4488, 0.6919, 0.1239], ["Mo", 0.6164, 0.1918, 0.0602], ["S", 0.2827, 0.8595, 0.9998], ["S", 0.2812, 0.8601, 0.1234], ["Mo", 0.7821, 0.5257, 0.0604], ["S", 0.4489, 0.1924, 0.9987], ["S", 0.45, 0.1914, 0.1213], ["Mo", 0.9493, 0.8608, 0.0599], ["S", 0.6154, 0.5267, 0.9991], ["S", 0.6164, 0.5248, 0.1233], ["Mo", 0.9492, 0.3596, 0.0607], ["S", 0.6145, 0.0233, 0.9994], ["S", 0.6164, 0.0267, 0.1237], ["O", 0.2402, 0.3668, 0.8169], ["Al", 0.8559, 0.0289, 0.3421], ["Hf", 0.0928, 0.2293, 0.7709], ["Al", 0.5103, 0.1788, 0.2668], ["Al", 0.9104, 0.996, 0.6504], ["O", 0.747, 0.7493, 0.281], ["Al", 0.008, 0.1245, 0.5395], ["O", 0.499, 0.7263, 0.3265], ["O", 0.8272, 0.8885, 0.7764], ["O", 0.0209, 0.7363, 0.3823], ["N", 0.2045, 0.2062, 0.5287], ["Hf", 0.2005, 0.8091, 0.7525], ["O", 0.3308, 0.8361, 0.6691], ["O", 0.4497, 0.6512, 0.4341], ["N", 0.0198, 0.2996, 0.5372], ["O", 0.9055, 0.173, 0.806], ["O", 0.9586, 0.461, 0.3459], ["O", 0.3495, 0.7731, 0.899], ["O", 0.7973, 0.5935, 0.594], ["N", 0.1778, 0.5464, 0.634], ["Hf", 0.718, 0.9991, 0.7761], ["Al", 0.6081, 0.1648, 0.4261], ["Al", 0.1624, 0.4296, 0.5785], ["Al", 0.7105, 0.7448, 0.732], ["O", 0.8579, 0.371, 0.6558], ["Al", 0.1492, 0.972, 0.5819], ["Al", 0.1452, 0.3166, 0.3673], ["O", 0.2152, 0.4997, 0.3573], ["O", 0.8131, 0.421, 0.5195], ["O", 0.5776, 0.8986, 0.4737], ["Al", 0.1665, 0.0589, 0.3429], ["O", 0.5592, 0.6314, 0.7794], ["Hf", 0.5994, 0.5688, 0.5896], ["Al", 0.2699, 0.8466, 0.2761], ["O", 0.2222, 0.9798, 0.5176], ["N", 0.701, 0.239, 0.2577], ["O", 0.2704, 0.5253, 0.523], ["N", 0.0313, 0.6331, 0.712], ["O", 0.2188, 0.0354, 0.4083], ["N", 0.8494, 0.4372, 0.8012], ["O", 0.4941, 0.2603, 0.3233], ["Al", 0.9687, 0.8972, 0.8159], ["N", 0.5437, 0.8446, 0.5902], ["O", 0.4013, 0.2414, 0.2376], ["Hf", 0.3039, 0.1856, 0.4671], ["O", 0.2892, 0.7728, 0.3406], ["O", 0.746, 0.1659, 0.7323], ["N", 0.8994, 0.8421, 0.8806], ["N", 0.7377, 0.6849, 0.3903], ["N", 0.2802, 0.7929, 0.4384], ["Al", 0.7402, 0.1903, 0.6599], ["Al", 0.2052, 0.8179, 0.4991], ["O", 0.0185, 0.7156, 0.4939], ["O", 0.9565, 0.2121, 0.3612], ["O", 0.0043, 0.0081, 0.5913], ["Al", 0.3216, 0.2633, 0.5867], ["O", 0.1211, 0.0682, 0.804], ["Al", 0.4485, 0.6994, 0.7557], ["Hf", 0.8839, 0.4197, 0.2701], ["Al", 0.3746, 0.0245, 0.6674], ["O", 0.1947, 0.2926, 0.4313], ["Al", 0.2978, 0.9283, 0.3835], ["O", 0.4641, 0.9966, 0.2608], ["O", 0.0741, 0.7669, 0.2694], ["O", 0.5503, 0.0656, 0.6644], ["O", 0.526, 0.4857, 0.3408], ["O", 0.7099, 0.9471, 0.3866], ["Al", 0.8994, 0.5985, 0.7677], ["N", 0.0338, 0.4384, 0.4441], ["O", 0.0808, 0.4248, 0.2601], ["O", 0.038, 0.0917, 0.6987], ["O", 0.8198, 0.0244, 0.5279], ["O", 0.7776, 0.6236, 0.7299], ["Hf", 0.6149, 0.2737, 0.5401], ["O", 0.2742, 0.765, 0.552], ["O", 0.2993, 0.9457, 0.8256], ["O", 0.9254, 0.536, 0.2074], ["O", 0.582, 0.9598, 0.8294], ["N", 0.0857, 0.7991, 0.6149], ["O", 0.8238, 0.8157, 0.6677], ["O", 0.2249, 0.2377, 0.3283], ["N", 0.2897, 0.1065, 0.6269], ["O", 0.2494, 0.3581, 0.6184], ["O", 0.4763, 0.3745, 0.4494], ["Al", 0.6425, 0.4121, 0.3489], ["N", 0.2719, 0.0141, 0.7274], ["Hf", 0.9202, 0.7363, 0.3135], ["Hf", 0.4386, 0.7414, 0.5214], ["O", 0.6815, 0.1658, 0.5794], ["O", 0.3702, 0.471, 0.2588], ["O", 0.7085, 0.3289, 0.3912], ["N", 0.7774, 0.1848, 0.4505], ["Hf", 0.4102, 0.4179, 0.779], ["Hf", 0.9089, 0.7879, 0.438], ["O", 0.9791, 0.9594, 0.3347], ["N", 0.5128, 0.3629, 0.5735], ["Al", 0.6488, 0.056, 0.2604], ["O", 0.4994, 0.5714, 0.651], ["Hf", 0.576, 0.5757, 0.4497], ["Al", 0.2113, 0.1216, 0.6904], ["Al", 0.2979, 0.0903, 0.7973], ["Al", 0.6994, 0.0118, 0.575], ["O", 0.4326, 0.2627, 0.8044], ["O", 0.4891, 0.0215, 0.3869], ["Al", 0.767, 0.0057, 0.4573], ["Al", 0.8998, 0.3275, 0.4961], ["O", 0.5419, 0.6277, 0.5262], ["Al", 0.4021, 0.8707, 0.8425], ["O", 0.7672, 0.0118, 0.2818], ["O", 0.3261, 0.5387, 0.7299], ["Al", 0.8834, 0.3192, 0.3943], ["O", 0.0317, 0.363, 0.7335], ["Al", 0.8755, 0.3041, 0.7724], ["O", 0.2602, 0.9818, 0.3178], ["Al", 0.1572, 0.3871, 0.4795], ["O", 0.7843, 0.5245, 0.3052], ["O", 0.7649, 0.6456, 0.4919], ["N", 0.5954, 0.8413, 0.7183], ["Hf", 0.1234, 0.6099, 0.3935], ["Hf", 0.4873, 0.8272, 0.3949], ["Al", 0.2076, 0.7269, 0.6178], ["Al", 0.8707, 0.6009, 0.5299], ["O", 0.7997, 0.0662, 0.6377], ["Al", 0.522, 0.8837, 0.6591], ["Al", 0.027, 0.4737, 0.6826], ["Al", 0.3176, 0.501, 0.6639], ["Al", 0.6206, 0.6689, 0.3333], ["O", 0.3385, 0.7564, 0.7843], ["Al", 0.3955, 0.3484, 0.2954], ["O", 0.2912, 0.7229, 0.2381], ["O", 0.9114, 0.9644, 0.4486], ["Hf", 0.3045, 0.5918, 0.2853], ["Hf", 0.9133, 0.6895, 0.659], ["O", 0.02, 0.776, 0.7915], ["O", 0.2835, 0.2866, 0.7219], ["O", 0.4988, 0.1645, 0.4796], ["H", 0.0945, 0.4046, 0.224], ["H", 0.0033, 0.6309, 0.2122], ["H", 0.7548, 0.8382, 0.269], ["H", 0.3841, 0.255, 0.2013], ["H", 0.8373, 0.8726, 0.8987], ["H", 0.9465, 0.8141, 0.9085], ["H", 0.4013, 0.7315, 0.9129], ["H", 0.7757, 0.4061, 0.8301]]}, "definitions": "The barrier for holes is the channel's valence edge less the insulator's, and that for electrons is the insulator's conduction edge less the channel's. By our own rule, the glass's valence edge passes over one filled level for every 20 anions, which in oxides usually puts it 0.2 to 0.7 eV under the highest, and with nitrogen can put it further. Its conduction edge passes over up to as many empty levels that are spread over fewer than ten atoms.", "run_times": ["r²SCAN and HSE06 on the channel in our DFT code, 2 runs (3 to 12 atoms): 8 to 30 s each on 16 vCPUs (AMD EPYC, Intel Xeon).", "melt, quench and vibrations of the glass with PET-MAD, 6 runs (115 atoms): 2,195 to 2,621 s each on 4 vCPUs (AMD EPYC).", "r²SCAN relaxation of the glass in our DFT code, 6 runs (115 atoms): 187 to 512 s each on 16 vCPUs (AMD EPYC, Intel Xeon).", "levels of the glass in our DFT code, once with HSE06 and twice with dielectric-dependent PBE0, 6 runs (115 atoms): 289 to 539 s each on 16 vCPUs (AMD EPYC).", "melt and quench of the film with PET-MAD, 16 runs (144 atoms): 1,880 to 2,794 s each on 4 vCPUs (AMD EPYC).", "relaxation of the sheet on the film with PET-MAD and D3, 16 runs (180 atoms): 492 to 664 s each on 4 vCPUs (AMD EPYC).", "r²SCAN+rVV10 relaxation of the stack in our DFT code, 16 runs (180 atoms): 69 to 248 s each on 16 vCPUs (AMD EPYC, Intel Xeon)."]}